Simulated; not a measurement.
{"material": "amorphous Hf₂Sc₂O₇ on monolayer WSe₂", "family": "amorphous insulators on monolayer channels", "design": {"channel": "WSe2", "host": "Hf", "guest": "Sc", "share": 0.5, "nitrogen": 0}, "what": "one periodic stack of amorphous Hf₂Sc₂O₇ and monolayer WSe₂, with two interfaces", "formula": "Hf22Sc22W12H8O81Se24", "method": "A stack is periodic, with one perfect trigonal prismatic sheet of 12 formula units between the two faces of a film of the insulator. The film was melted and quenched alone by the learned potential PET-MAD, with every mass set to 25 u, and four hydrogens on each face, which extra anions balance (two H₂O in an oxide). Restraints kept it within 21 Å, the anions apart, and each hydrogen on an anion near its face. That potential, with D3's dispersion, laid the sheet on the film and set the stack's height. Then r²SCAN+rVV10 relaxed its atoms for up to about eight steps at Γ, and r²SCAN at one other k-point lined up the sheet and the film's middle by the potentials at their atoms. The insulator's edges are medians over 6 cells of the glass alone, which PET-MAD quenched and r²SCAN relaxed. They are from PBE0 with 1/ε∞ of exact exchange, in one snapshot of PET-MAD's zero-point and 300 K vibrations. The sheet is cut from the 2H crystal, as r²SCAN+rVV10 relaxes that. Its edges are the free sheet's in HSE06, each moved as spin–orbit coupling moves r²SCAN's. The code is our DFT code, but for the crystal, the spin–orbit shifts and the glass's ε∞, which are VASP's.", "check_against_measurements": {"summary": "This method failed its check, against 20 barriers for holes by photoemission on MoS₂ and WS₂ of one or more layers. A change of insulator was 1.31 eV off (root mean square), where 0.5 was allowed and predicting no change gives 1.28. The values were 1.0 eV off, and the worst, one each of TiO₂ and ZnO, 2.5 eV. Three changes of channel on silica were 0.95 eV off, against 0.57. Six conduction edges by internal photoemission were from 0.4 eV too low to 1.4 eV too high. These figures are from before hydrogen was tethered to the anions in the melt. The channel's gap, which the barrier for electrons subtracts, is unchecked, as are the density, the permittivity and the bonds.", "properties": {}}, "caveats": ["The barriers rest on the dipoles of the film's faces, which the potential and the assumed amount of hydrogen set, and the standard errors leave that out. The potential feels no long-range field, and nothing keeps a film unpolarised. So a stack's barriers are for the film's middle, between faces whose own can differ by 2 eV. An insulator that is grown on a sheet may meet it quite differently, and its screening of the sheet's gap isn't included.", "A stack has a gap if r²SCAN gives it over 0.3 eV at its one k-point. The others are averaged in, and the mean is unsound if they are the majority.", "By our own rule, a cell is partly crystallised if its cations' strongest Bragg peak is over half a perfect crystal's. Glassy ones have 0.15 to 0.4 of it, and some lie between.", "The hybrid's gaps of these glasses can miss those of real films by about 2 eV either way. Silica's is 9.9 eV against a measured 8.9 (Afanas'ev and Stesmans, 2000).", "The quick quench leaves defects in some films, such as molecules of water, or silicon with under four anions."], "this_stack": {"electron_barrier_ev": 1.772, "hole_barrier_ev": 2.544, "r2scan_gap_at_one_k_point_ev": 2.296}, "mean_of_all_stacks": {"electron_barrier_ev": 2.032, "hole_barrier_ev": 2.284, "percent_with_a_gap": 100.0}, "partly_crystallised": false, "strongest_bragg_peak_of_the_cations": 0.408, "closest_pair_across_without_hydrogen": {"atoms": "Se–O", "angstrom": 2.97}, "hydrogens_on_no_anion": 0, "oxygens_with_two_or_more_hydrogens": 0, "quench_ps": 13.8, "structure_from_learned_potential": {"lattice_angstrom": [[11.424, 0.0, 0.0], [-5.712, 9.894, 0.0], [0.0, 0.0, 24.952]], "sites_fractional": [["W", 0.157, 0.6712, 0.0634], ["Se", 0.8241, 0.3379, 0.9968], ["Se", 0.8237, 0.3375, 0.1302], ["W", 0.3247, 0.0052, 0.0633], ["Se", 0.9905, 0.6721, 0.9969], ["Se", 0.9905, 0.671, 0.1305], ["W", 0.1565, 0.1706, 0.0632], ["Se", 0.823, 0.8377, 0.9985], ["Se", 0.8233, 0.8377, 0.1301], ["W", 0.3231, 0.5052, 0.0625], ["Se", 0.99, 0.1707, 0.9967], ["Se", 0.991, 0.1718, 0.1304], ["W", 0.49, 0.8383, 0.063], ["Se", 0.1559, 0.5042, 0.9963], ["Se", 0.1577, 0.5047, 0.1301], ["W", 0.4918, 0.3376, 0.0626], ["Se", 0.1577, 0.0042, 0.997], ["Se", 0.1583, 0.0055, 0.1304], ["W", 0.6559, 0.6699, 0.0637], ["Se", 0.3237, 0.3374, 0.9963], ["Se", 0.3246, 0.3386, 0.1281], ["W", 0.8238, 0.0059, 0.064], ["Se", 0.4911, 0.6716, 0.9964], ["Se", 0.4887, 0.6712, 0.1291], ["W", 0.6571, 0.1711, 0.0634], ["Se", 0.3233, 0.838, 0.9964], ["Se", 0.324, 0.8386, 0.1297], ["W", 0.8241, 0.5043, 0.0635], ["Se", 0.4913, 0.1707, 0.9961], ["Se", 0.4909, 0.1719, 0.13], ["W", 0.9916, 0.8382, 0.0641], ["Se", 0.6584, 0.5054, 0.9965], ["Se", 0.6569, 0.5036, 0.1297], ["W", 0.9905, 0.3378, 0.0635], ["Se", 0.6579, 0.0049, 0.9967], ["Se", 0.6562, 0.0043, 0.1302], ["O", 0.3887, 0.394, 0.2539], ["O", 0.3095, 0.8243, 0.4875], ["O", 0.7834, 0.2956, 0.483], ["Hf", 0.0222, 0.9316, 0.3941], ["O", 0.9766, 0.1193, 0.7962], ["Hf", 0.558, 0.1912, 0.7501], ["O", 0.5104, 0.3448, 0.7427], ["O", 0.3105, 0.8832, 0.3479], ["O", 0.6196, 0.6438, 0.23], ["Hf", 0.684, 0.5043, 0.6954], ["O", 0.5727, 0.1804, 0.3971], ["O", 0.2618, 0.434, 0.7467], ["O", 0.5589, 0.9961, 0.2896], ["O", 0.6746, 0.0643, 0.6019], ["O", 0.8594, 0.6445, 0.5177], ["O", 0.974, 0.8961, 0.8857], ["Sc", 0.194, 0.7594, 0.4123], ["O", 0.1952, 0.9527, 0.436], ["Sc", 0.0716, 0.8156, 0.5115], ["Sc", 0.727, 0.877, 0.3857], ["Hf", 0.6321, 0.1739, 0.318], ["Sc", 0.4148, 0.999, 0.5361], ["Hf", 0.3726, 0.3721, 0.7042], ["O", 0.6231, 0.7638, 0.4541], ["Sc", 0.1274, 0.7247, 0.2964], ["O", 0.4133, 0.7419, 0.7438], ["O", 0.3554, 0.6001, 0.31], ["Sc", 0.2545, 0.1458, 0.5998], ["O", 0.2014, 0.4647, 0.5667], ["O", 0.278, 0.6779, 0.6536], ["Sc", 0.2857, 0.2613, 0.3152], ["Sc", 0.9802, 0.1897, 0.3854], ["O", 0.4396, 0.7019, 0.5392], ["O", 0.6559, 0.4734, 0.4558], ["O", 0.3436, 0.7014, 0.4003], ["Hf", 0.4415, 0.8132, 0.3251], ["O", 0.0423, 0.3873, 0.4034], ["O", 0.3165, 0.4884, 0.4532], ["O", 0.3671, 0.0517, 0.7648], ["O", 0.4068, 0.4229, 0.3616], ["O", 0.1928, 0.8117, 0.7174], ["Sc", 0.8512, 0.4937, 0.4659], ["O", 0.3644, 0.3054, 0.5375], ["O", 0.0989, 0.1445, 0.5573], ["Hf", 0.5923, 0.7662, 0.7317], ["O", 0.048, 0.5543, 0.7535], ["O", 0.1304, 0.595, 0.3478], ["O", 0.7099, 0.3396, 0.7011], ["O", 0.7857, 0.3211, 0.2749], ["O", 0.6618, 0.8585, 0.6554], ["O", 0.6032, 0.7716, 0.3259], ["Hf", 0.6006, 0.8764, 0.577], ["O", 0.8157, 0.4633, 0.3838], ["Hf", 0.4705, 0.7994, 0.46], ["O", 0.8722, 0.2844, 0.6303], ["O", 0.5486, 0.199, 0.5507], ["O", 0.8021, 0.2022, 0.3611], ["Sc", 0.3449, 0.0649, 0.3761], ["Hf", 0.1981, 0.0035, 0.7288], ["O", 0.7142, 0.9698, 0.7484], ["O", 0.0905, 0.6862, 0.5675], ["O", 0.2334, 0.2903, 0.6413], ["O", 0.0531, 0.8709, 0.7941], ["O", 0.5686, 0.9312, 0.397], ["O", 0.9121, 0.5774, 0.6721], ["O", 0.0426, 0.7898, 0.3521], ["Hf", 0.2398, 0.4885, 0.3773], ["O", 0.2901, 0.0391, 0.6562], ["Sc", 0.6956, 0.1272, 0.4358], ["Sc", 0.2524, 0.6755, 0.5759], ["O", 0.7627, 0.6708, 0.64], ["O", 0.1894, 0.0722, 0.3436], ["Hf", 0.7529, 0.0837, 0.6784], ["O", 0.646, 0.5201, 0.3315], ["Hf", 0.3682, 0.4906, 0.5254], ["Hf", 0.9922, 0.6996, 0.7371], ["Sc", 0.9115, 0.4039, 0.6964], ["Hf", 0.9319, 0.0509, 0.5074], ["O", 0.6623, 0.186, 0.8099], ["Sc", 0.3683, 0.8969, 0.6768], ["Sc", 0.8443, 0.6288, 0.3431], ["O", 0.4113, 0.8835, 0.5963], ["O", 0.0918, 0.4059, 0.677], ["Sc", 0.7878, 0.1176, 0.8043], ["Sc", 0.2439, 0.1488, 0.48], ["O", 0.9516, 0.8911, 0.4768], ["Hf", 0.8773, 0.8739, 0.636], ["O", 0.7851, 0.9054, 0.5588], ["Sc", 0.9379, 0.4227, 0.3413], ["O", 0.3058, 0.7707, 0.2563], ["O", 0.7951, 0.6034, 0.7589], ["O", 0.9392, 0.581, 0.2857], ["O", 0.2152, 0.1849, 0.7348], ["O", 0.7136, 0.76, 0.7923], ["O", 0.8161, 0.7535, 0.3965], ["Sc", 0.0658, 0.233, 0.7329], ["Hf", 0.2243, 0.5818, 0.7225], ["O", 0.7761, 0.9902, 0.8653], ["O", 0.2517, 0.0222, 0.5376], ["Hf", 0.7561, 0.245, 0.5617], ["Sc", 0.8952, 0.928, 0.8229], ["Hf", 0.5174, 0.5741, 0.2982], ["Sc", 0.7317, 0.6804, 0.477], ["O", 0.582, 0.9786, 0.5057], ["O", 0.9888, 0.8706, 0.6994], ["O", 0.5593, 0.0524, 0.697], ["O", 0.5387, 0.5748, 0.7085], ["O", 0.4731, 0.2236, 0.3198], ["O", 0.8255, 0.0569, 0.4437], ["O", 0.9928, 0.851, 0.5865], ["O", 0.0339, 0.6593, 0.4547], ["Sc", 0.9057, 0.636, 0.5953], ["Hf", 0.5558, 0.3689, 0.3895], ["O", 0.914, 0.9999, 0.3544], ["Hf", 0.0604, 0.2864, 0.6057], ["O", 0.9407, 0.0918, 0.659], ["O", 0.9181, 0.2088, 0.5433], ["O", 0.8715, 0.2296, 0.7347], ["O", 0.3862, 0.2286, 0.4274], ["O", 0.5128, 0.3847, 0.6364], ["O", 0.5704, 0.5597, 0.5366], ["O", 0.7647, 0.4277, 0.5763], ["O", 0.1438, 0.3062, 0.3334], ["Hf", 0.5711, 0.3908, 0.562], ["O", 0.0832, 0.1364, 0.4426], ["H", 0.7981, 0.4005, 0.2561], ["H", 0.6817, 0.7385, 0.2254], ["H", 0.3053, 0.7033, 0.2328], ["H", 0.3924, 0.3893, 0.2154], ["H", 0.084, 0.8725, 0.8305], ["H", 0.7318, 0.6836, 0.7863], ["H", 0.9579, 0.9184, 0.9209], ["H", 0.7008, 0.9338, 0.888]]}, "structure_after_r2scan": {"lattice_angstrom": [[11.424, 0.0, 0.0], [-5.712, 9.894, 0.0], [0.0, 0.0, 24.952]], "sites_fractional": [["W", 0.1102, 0.6815, 0.0622], ["Se", 0.7773, 0.3476, 0.9951], ["Se", 0.7769, 0.3481, 0.1289], ["W", 0.2775, 0.0152, 0.062], ["Se", 0.9441, 0.681, 0.9951], ["Se", 0.9432, 0.6813, 0.1291], ["W", 0.1093, 0.1808, 0.062], ["Se", 0.7758, 0.8478, 0.9957], ["Se", 0.7769, 0.8479, 0.1283], ["W", 0.2772, 0.5159, 0.0619], ["Se", 0.9434, 0.1814, 0.9949], ["Se", 0.9433, 0.1812, 0.1293], ["W", 0.4437, 0.848, 0.0621], ["Se", 0.1101, 0.5149, 0.9952], ["Se", 0.1106, 0.5152, 0.1293], ["W", 0.4445, 0.3476, 0.0613], ["Se", 0.1117, 0.0159, 0.9953], ["Se", 0.1107, 0.0148, 0.1291], ["W", 0.6093, 0.6797, 0.0621], ["Se", 0.2765, 0.3482, 0.9951], ["Se", 0.277, 0.3481, 0.1279], ["W", 0.7769, 0.0157, 0.0621], ["Se", 0.4437, 0.6815, 0.995], ["Se", 0.4439, 0.6814, 0.1292], ["W", 0.6102, 0.181, 0.062], ["Se", 0.2769, 0.848, 0.9951], ["Se", 0.2771, 0.8486, 0.129], ["W", 0.7769, 0.5144, 0.0617], ["Se", 0.4441, 0.1808, 0.9947], ["Se", 0.4441, 0.1817, 0.129], ["W", 0.9446, 0.8483, 0.0619], ["Se", 0.6107, 0.5145, 0.9944], ["Se", 0.6101, 0.5131, 0.1285], ["W", 0.944, 0.3479, 0.0622], ["Se", 0.6101, 0.0145, 0.995], ["Se", 0.6101, 0.0146, 0.1293], ["O", 0.4035, 0.394, 0.2531], ["O", 0.3212, 0.8202, 0.4898], ["O", 0.7962, 0.2937, 0.4838], ["Hf", 0.038, 0.931, 0.3945], ["O", 0.9882, 0.1114, 0.7964], ["Hf", 0.5694, 0.1858, 0.7497], ["O", 0.5232, 0.3406, 0.743], ["O", 0.3235, 0.8808, 0.3485], ["O", 0.6195, 0.6593, 0.2282], ["Hf", 0.6967, 0.5004, 0.6958], ["O", 0.5879, 0.1804, 0.3963], ["O", 0.2765, 0.4327, 0.7474], ["O", 0.5744, 0.9969, 0.2914], ["O", 0.6896, 0.0617, 0.6021], ["O", 0.8731, 0.6425, 0.5182], ["O", 0.9621, 0.8602, 0.8851], ["Sc", 0.2079, 0.758, 0.4128], ["O", 0.2127, 0.9533, 0.4359], ["Sc", 0.086, 0.8145, 0.5125], ["Sc", 0.7416, 0.8759, 0.3871], ["Hf", 0.649, 0.1761, 0.3176], ["Sc", 0.4277, 0.9949, 0.5392], ["Hf", 0.3861, 0.3689, 0.7047], ["O", 0.6383, 0.7643, 0.4558], ["Sc", 0.1431, 0.7247, 0.2966], ["O", 0.4265, 0.7465, 0.7399], ["O", 0.3682, 0.5986, 0.3109], ["Sc", 0.2683, 0.1456, 0.5997], ["O", 0.2136, 0.4612, 0.5669], ["O", 0.2869, 0.6683, 0.6533], ["Sc", 0.2997, 0.2603, 0.3146], ["Sc", 0.9949, 0.1895, 0.3859], ["O", 0.4536, 0.6988, 0.5399], ["O", 0.6691, 0.4715, 0.4561], ["O", 0.3577, 0.7006, 0.4011], ["Hf", 0.456, 0.8126, 0.3262], ["O", 0.0575, 0.3874, 0.4044], ["O", 0.3332, 0.4898, 0.4538], ["O", 0.3796, 0.0409, 0.7635], ["O", 0.4212, 0.422, 0.3613], ["O", 0.2022, 0.8066, 0.7151], ["Sc", 0.8642, 0.492, 0.4658], ["O", 0.3779, 0.3028, 0.5375], ["O", 0.1106, 0.1416, 0.559], ["Hf", 0.6044, 0.7634, 0.7307], ["O", 0.0604, 0.5512, 0.754], ["O", 0.1443, 0.5943, 0.3484], ["O", 0.7218, 0.3348, 0.7012], ["O", 0.8036, 0.3231, 0.2749], ["O", 0.6752, 0.8549, 0.6553], ["O", 0.6159, 0.7696, 0.3279], ["Hf", 0.6154, 0.874, 0.5772], ["O", 0.8282, 0.4625, 0.3836], ["Hf", 0.484, 0.7977, 0.4611], ["O", 0.885, 0.2817, 0.6311], ["O", 0.5618, 0.1958, 0.5515], ["O", 0.8173, 0.2025, 0.3615], ["Sc", 0.3612, 0.0647, 0.3755], ["Hf", 0.2121, 0.0006, 0.728], ["O", 0.7266, 0.9656, 0.7484], ["O", 0.103, 0.6828, 0.5679], ["O", 0.2466, 0.2891, 0.6424], ["O", 0.0679, 0.8675, 0.7946], ["O", 0.5821, 0.9298, 0.3986], ["O", 0.9227, 0.5728, 0.673], ["O", 0.0581, 0.79, 0.3523], ["Hf", 0.2541, 0.488, 0.3779], ["O", 0.3014, 0.0415, 0.6562], ["Sc", 0.7084, 0.1257, 0.4359], ["Sc", 0.2662, 0.6732, 0.5755], ["O", 0.7763, 0.6691, 0.6405], ["O", 0.2052, 0.0725, 0.344], ["Hf", 0.767, 0.0811, 0.6787], ["O", 0.6614, 0.5238, 0.3306], ["Hf", 0.3811, 0.4883, 0.5261], ["Hf", 0.004, 0.6962, 0.7375], ["Sc", 0.9228, 0.3997, 0.6976], ["Hf", 0.947, 0.0505, 0.5076], ["O", 0.6732, 0.1793, 0.8089], ["Sc", 0.3847, 0.884, 0.6811], ["Sc", 0.8594, 0.6302, 0.3433], ["O", 0.4272, 0.8788, 0.599], ["O", 0.1034, 0.4015, 0.6779], ["Sc", 0.8003, 0.1123, 0.8049], ["Sc", 0.2597, 0.1458, 0.4793], ["O", 0.9703, 0.8928, 0.4778], ["Hf", 0.891, 0.8717, 0.6361], ["O", 0.8011, 0.9047, 0.5592], ["Sc", 0.9525, 0.4225, 0.3414], ["O", 0.3215, 0.7682, 0.2569], ["O", 0.8067, 0.5984, 0.7593], ["O", 0.9543, 0.5813, 0.2862], ["O", 0.2297, 0.1823, 0.7361], ["O", 0.723, 0.7547, 0.7916], ["O", 0.8319, 0.7532, 0.3982], ["Sc", 0.0787, 0.2272, 0.7338], ["Hf", 0.234, 0.5748, 0.7223], ["O", 0.785, 0.9805, 0.8643], ["O", 0.2651, 0.0195, 0.5381], ["Hf", 0.7688, 0.2429, 0.5625], ["Sc", 0.9046, 0.9178, 0.8229], ["Hf", 0.5303, 0.5748, 0.2975], ["Sc", 0.7437, 0.6767, 0.478], ["O", 0.5941, 0.9769, 0.5067], ["O", 0.0008, 0.8682, 0.7003], ["O", 0.5747, 0.0501, 0.6967], ["O", 0.5508, 0.5719, 0.7086], ["O", 0.489, 0.2254, 0.3197], ["O", 0.839, 0.0558, 0.4441], ["O", 0.0065, 0.848, 0.5873], ["O", 0.0455, 0.6593, 0.4542], ["Sc", 0.9189, 0.6333, 0.5959], ["Hf", 0.5706, 0.3698, 0.3883], ["O", 0.9289, 0.9986, 0.3554], ["Hf", 0.0732, 0.2836, 0.6062], ["O", 0.9552, 0.0897, 0.66], ["O", 0.9309, 0.2068, 0.5438], ["O", 0.8853, 0.2258, 0.7357], ["O", 0.402, 0.2286, 0.4268], ["O", 0.5258, 0.3821, 0.6365], ["O", 0.5838, 0.557, 0.5372], ["O", 0.7773, 0.4254, 0.5775], ["O", 0.1584, 0.3054, 0.3342], ["Hf", 0.5842, 0.3878, 0.562], ["O", 0.0985, 0.1373, 0.4434], ["H", 0.8202, 0.4058, 0.2573], ["H", 0.6703, 0.7566, 0.227], ["H", 0.32, 0.6962, 0.2361], ["H", 0.3931, 0.3956, 0.2149], ["H", 0.096, 0.8647, 0.8311], ["H", 0.7392, 0.6771, 0.7867], ["H", 0.9279, 0.8512, 0.9209], ["H", 0.7082, 0.9217, 0.8857]]}, "definitions": "The barrier for holes is the channel's valence edge less the insulator's, and that for electrons is the insulator's conduction edge less the channel's. By our own rule, the glass's valence edge passes over one filled level for every 20 anions, which in oxides usually puts it 0.2 to 0.7 eV under the highest, and with nitrogen can put it further. Its conduction edge passes over up to as many empty levels that are spread over fewer than ten atoms.", "run_times": ["r²SCAN and HSE06 on the channel in our DFT code, 2 runs (3 to 12 atoms): 24 to 45 s each on 16 vCPUs (AMD EPYC, Intel Xeon).", "melt, quench and vibrations of the glass with PET-MAD, 6 runs (99 atoms): 1,914 to 2,050 s each on 4 vCPUs (AMD EPYC).", "r²SCAN relaxation of the glass in our DFT code, 6 runs (99 atoms): 105 to 473 s each on 16 vCPUs (AMD EPYC, Intel Xeon).", "levels of the glass in our DFT code, once with HSE06 and twice with dielectric-dependent PBE0, 6 runs (99 atoms): 345 to 867 s each on 16 vCPUs (AMD EPYC, Intel Xeon).", "melt and quench of the film with PET-MAD, 16 runs (133 atoms): 2,034 to 2,488 s each on 4 vCPUs (AMD EPYC).", "relaxation of the sheet on the film with PET-MAD and D3, 16 runs (169 atoms): 428 to 717 s each on 4 vCPUs (AMD EPYC).", "r²SCAN+rVV10 relaxation of the stack in our DFT code, 16 runs (169 atoms): 106 to 193 s each on 16 vCPUs (AMD EPYC)."]}